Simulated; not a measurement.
{"formula": "Y4Si2O7S3", "space_group": "I4_1/amd", "property": "point defect", "of": {"defect": "S on O's site", "site": ["O", "8e", 0, 0.25, 0.1482]}, "method": {"name": "r²SCAN supercell at one k-point, searched from several starting structures in PBEsol, corrected for its size, and set against HSE06's band edges", "program": "VASP 6.6.1, with our DFT code for the band edges and the permittivity, and pydefect 0.10.1 for the correction"}, "notes": ["O₂ is taken as no richer than at 1000 K and 1 bar, and all else is at 0 K.", "An electron that might trap itself beside it wasn't sought. Only the nearest neighbours are listed, so longer bonds may be left out. HSE06 often makes so wide a gap too narrow, by a few tenths of an eV or, in the widest, by over 2 eV, so levels may lie further from one edge or both than is given, and one just inside the true gap may be missed. The edges' error also passes into the formation energies of charged states, and of those with a shallow or localised carrier.", "The remaining notes are on the crystal's structure and ground state.", "The gap in r²SCAN is typically 20 to 30% too narrow, by our tests."], "caution": "Some of these results are doubtful; see the notes after them.", "structure": {"origin_choice": 2, "cell": {"a": 11.674, "c": 13.638}, "sites": [["Y", "16g", 0.1718, 0.4218, 0.875], ["Y", "16h", 0, 0.0136, 0.3409], ["Si", "16h", 0, 0.1249, 0.0961], ["O", "8e", 0, 0.25, 0.1482], ["O", "16h", 0, 0.0178, 0.1738], ["O", "32i", 0.1224, 0.1089, 0.0415], ["S", "4a", 0, 0.75, 0.125], ["S", "4b", 0, 0.25, 0.375], ["S", "16f", 0.3535, 0, 0]], "relaxed_in": "r²SCAN", "starting_structure": "a measured one from the Crystallography Open Database"}, "values": {"host_band_gap_eV": 3.53, "stable_charges": [0, -2], "transition_levels": [{"charges": "0/-2", "above_valence_band_eV": 3.35, "below_conduction_band_eV": 0.18}], "formation_energy_with_fermi_level_at_valence_band_top_eV": {"0": 1.95, "-1": 5.67, "-2": 8.65}, "formation_energy_with_fermi_level_in_mid_gap_eV": 1.95, "growth_for_these_energies": {"favours_the_defect": "most", "chemical_potentials_from_elements_at_0_K_eV": {"S": 0.0, "O": -2.84}, "in_equilibrium_with": ["solid SiO₂ from the Materials Project", "solid Y₂S₃ (structure by analogy)"]}, "opposite_growth": {"chemical_potentials_from_elements_at_0_K_eV": {"S": 0.0, "O": -2.77}, "in_equilibrium_with": ["solid Y₂SiO₄S (structure by analogy)"], "adds_to_formation_energy_eV": 0.06}}, "ground_state": {"method": "r²SCAN", "program": "our DFT code", "energy_above_hull_meV_per_atom": 0, "magnetic_order": "none"}, "notes_on_the_results": {"notes": ["Charges from +2 to −2 were calculated, in a supercell of 64 atoms whose images lie 10.7 Å apart. There, at one mean-value k-point, away from Γ, VASP relaxed 20 defect structures with PBEsol, and then, with r²SCAN, the best at each charge that the defect held. A relaxation stops, often at its first step in the second functional, once it is predicted to gain under 4 meV more in the first or 8 meV in the second, and that gain is counted. One that runs out of steps may have up to 50 meV left. The size correction (after Kumagai and Oba) uses a static permittivity of 16.4 to 19.5 by axis. Of three sites it is on the one that is lowest at a charge of 0, by 0.04 and 0.35 eV in PBEsol. Its other charges were started only there, and on another site its levels may differ.", "Aligned by the mean electrostatic potential, HSE06's valence-band top lies 0.43 eV below r²SCAN's, and its conduction-band bottom 0.13 eV above r²SCAN's, whose gap is 2.97 eV with the supercell's settings. Unless it is said below, a deep level stays put while those edges move, so its depth changes by that edge's shift.", "The level (0/−2) takes more than one electron at once (negative U), and there the charge −1 lies 0.37 eV higher.", "At a charge of 0, it has 2 Si at 2.05 Å, where O had 2 Si at 1.62 Å, and lies 0.5 Å off the site. At a charge of −2, it has 2 Si at 2.01 to 2.34 Å, where O had 2 Si at 1.62 Å, and lies 0.3 Å off the site, and one Si atom has moved 0.8 Å away from the defect's site. At a charge of +1 the defect has the localised hole. 73% of its orbital is on one S. The S's 4 bonds to Y, of 2.81 Å, lengthen by 0.09 Å. Farther out, one S at 5.90 Å moves most, by 0.19 Å.", "At a charge of +2 it or the atoms near it can rearrange, but the best such structure that was found misses being stable by 0.11 eV where it comes nearest: it has 1 S at 2.05 Å and 2 Si at 2.17 Å, where O had 2 Si at 1.62 Å, and lies 0.8 Å off the site.", "The following capture's numbers are only for information, and aren't settled, since the energy of one of its two charges isn't. At a charge of +1 the defect can capture an electron from the conduction-band bottom, which frees 2.73 eV. The atoms then move, by 3.0 amu^½ Å in mass-weighted distance, and give 0.79 eV to phonons, so the emission peaks at 1.94 eV. Of that relaxation, 0.32 eV is the correction for the cell's size, mostly for the ions' polarisation beyond it. The motion and its forces are only those within the cell. By the forces that set off that motion, the phonons' mean energy is 55 meV, and so the Huang–Rhys factor is 14. That makes the band 0.49 eV wide at half its height in the cold, and 0.55 eV at 300 K. The two states' parabolas cross 1.2 eV up, which is the classical barrier to capture without light. Any error in HSE06's gap passes into these energies.", "That near the conduction-band bottom, and at so high a charge, (0/−2) may not lie in the gap at all, given the error of the correction for the cell's size.", "A hole traps itself beside it by 0.80 eV, and in the perfect crystal by 0.71 eV, so the defect hardly binds it, and the energy and levels at a charge of +1 aren't counted.", "These numbers aren't settled, and are only for information. With the Fermi level at the valence-band top, the formation energy came out at 1.25 eV at a charge of +2 and 1.15 eV at +1. A localised carrier's energy is from an orbital of the distorted cell without it, and moves with its band edge from r²SCAN to HSE06. Counted from the valence-band top, the runs put the level (+1/0) at 0.80 eV."], "on_the_method": {"known_error": "This sort of defect wasn't checked systematically, but donors' levels deeper than 0.1 eV were 0.4 eV from measured ones on average, and anion vacancies' 0.6 eV; formation energies were 0.5 eV off for Schottky and Frenkel pairs, nearly all in halides, and a like calculation of neutral oxygen vacancies was 0.8 eV off."}}, "run_times": {"this_property": ["Our DFT code, r²SCAN single point (64 atoms, 16 k-points): 24 s on 4 vCPUs (Intel Xeon 6975P-C).", "Our DFT code, HSE06 single point with band energies (64 atoms, 16 k-points, bands at 1 k-point): 4.5 min on 32 vCPUs (AMD EPYC).", "Our DFT code, r²SCAN single point with band energies (64 atoms, 3×3×3 k-mesh, bands at 4 k-points): 14 s on 16 vCPUs (AMD EPYC).", "Our DFT code, r²SCAN DFPT Γ-point phonons, permittivity and Born charges with their ground state (64 atoms, 16 k-points, further k-points of its own for the field's response): 3.7 min on 16 vCPUs (AMD EPYC).", "pydefect, finite-size charge corrections, 32 runs: 2 to 5 s each on 4 vCPUs (AMD EPYC), summing to 81 s.", "Its runs, timed or not, include those on the perfect crystal, and any on an element, but not those behind its hull of competing phases."]}}